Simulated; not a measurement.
{"reaction": "AlCl(OH)2 → Al(OH)2 + Cl", "what": "Loss of Cl from chlorodihydroxoaluminium as a radical, in the gas", "ligands": {"OH": "hydroxo"}, "about": "Each species is calculated as one uncharged molecule in vacuum, in its lowest form found, whatever its form in a real solid, liquid or vapour. Molecules are chosen to fill series, and some have never been made.", "series": ["Loss of Cl from MCl(OH)2 as a radical, in the gas", "Loss of X from Al(OH)2X as a radical, in the gas", "Loss of Cl from AlClZ2 as a radical, in the gas", "Loss of Cl from AlClₙ(OH)₃₋ₙ as a radical, in the gas"], "method": {"program": "The DFT code, in Gaussian basis sets, with all electrons and scalar relativity (X2C).", "structures": "Shapes, conformers and spins were searched with the learned potential OrbMol-v2. The lowest few of each spin were then relaxed in PBE0-D3(BJ), which also gave the harmonic vibrations. That used x2c-TZVPPall on C and H, and the energies' basis on other atoms.", "energies": "Single points on those structures, each with a search for lower electronic states, in x2c-TZVPPall (quadruple zeta from K on) with added diffuse functions, and with no counterpoise correction. Open shells are unrestricted, and so is a singlet where that lowers it. Each species has the spin that is lowest in ωB97M-V, which is the main method. ωB97M(2) is a double hybrid.", "CCSD(T)": "On restricted Hartree–Fock orbitals, in x2c-TZVPPall, plus MP2's change on going to x2c-QZVPPall with added diffuse functions. Hf to Hg instead have cc-pwCVTZ-PP and cc-pwCVQZ-PP, with core potentials. The valence is correlated, with any shells just under it, and the rest is frozen. It isn't extrapolated to a complete basis.", "thermal_terms": "An ideal gas at 1 bar, of rigid rotors with PBE0-D3(BJ)'s unscaled harmonic vibrations. The entropy of modes under about 100 cm⁻¹ is damped by Grimme's formula. Only one conformer counts, so entropies and free energies of floppy molecules are rough. All the methods share these terms, and the spin–orbit shift.", "charges_and_bond_orders": "Intrinsic charges and spin populations come from the DFT code's own form of intrinsic atomic orbitals, and bond orders are Wiberg–Mayer indices in similar orbitals.", "spin_orbit_coupling": "Only degenerate radicals' first-order lowering is counted, from their PBE0 orbitals, or for a free atom from the DFT code's built-in PBE atom."}, "check_against_measurements": "This reaction counts as unchecked, as the check had too few cases like it. On 36 measured main-group bond enthalpies (nearly all to H, halogens or alkyls, and none of them to Ga or In), ωB97M-V is off by a mean of 10 kJ/mol (3.1%), and passes the marks that were set beforehand.", "check_of_the_search": "Of 139 random reactions that were searched again, with 2.5 times the effort and other random starts, 0 of 263 species and 2 of 32 saddles came out over 4 kJ/mol lower. The largest fall in a barrier was 41 kJ/mol (13%). The reaction enthalpies moved by a mean of 0.1 kJ/mol (0.04%). That leaves out 1 whose repeat hadn't ended.", "products_less_reactants": {"enthalpy_at_298_K_kJ_per_mol": {"ωB97M-V": 504.2, "PBE0-D3(BJ)": 483.2, "r²SCAN-D4": 487.0, "ωB97M(2)": 493.2, "CCSD(T)": 493.7}, "agreement": "The 5 values agree on its sign. They span 21 kJ/mol, or 4% of ωB97M-V's.", "its_parts_kJ_per_mol": {"ωB97M-V electronic energy": 511.8, "spin–orbit shift": -3.7, "PBE0-D3(BJ) zero-point energy": -7.2, "heating to 298 K": 3.2}, "PBE0-D3(BJ)_entropy_at_298_K_J_per_mol_K": 127, "ωB97M-V_Gibbs_energy_at_1_bar_kJ_per_mol": {"298 K": 466, "500 K": 440, "700 K": 414}, "D3(BJ)_dispersion's_part_of_PBE0's_value_kJ_per_mol": 3.7}, "the_broken_bond_in_PBE0-D3(BJ)": {"ligand": "Cl", "distances_Å": {"Al–Cl": 2.081}, "bond_order": 0.94, "relaxed_force_constant_N_per_m": 270, "ligand's_intrinsic_charge_e": -0.38, "ligand's_Bader_charge_e": -0.82, "electronic_energy_to_part_the_unrelaxed_fragments_kJ_per_mol": 491, "their_relaxation_afterwards_kJ_per_mol": {"the rest": -2, "the ligand": 0}}, "ceilings_on_the_rate": {"method": "A rough ceiling, as no path was searched: the equilibrium constant, times the rate at which the two products would rejoin if every collision of hard spheres 5 Å across did so, and at most kT/h. A barrier to rejoining, a change of spin or the need to line up makes the real rate lower, perhaps by powers of ten. It's the forward rate alone, in the high-pressure limit, so a small molecule at a reactor's pressure can be far slower, and a surface far faster. The rates aren't checked against measurements, and an error of 10 kJ/mol changes one 8-fold at 300 °C. The methods share their entropies, whose error can be tenfold too, and isn't in the spread.", "200 °C": {"log10_of_the_rate_per_s": {"ωB97M-V": -39.1, "PBE0-D3(BJ)": -36.8, "r²SCAN-D4": -37.2, "ωB97M(2)": -37.9, "CCSD(T)": -37.9}, "spread_across_methods_in_powers_of_ten": 2.3, "in_ωB97M-V": {"set_by": "the products' parting", "ΔH_kJ_per_mol": 505, "log10_of_the_prefactor_of_exp(−ΔH/RT)_per_s": 16.6}}, "300 °C": {"log10_of_the_rate_per_s": {"ωB97M-V": -29.4, "PBE0-D3(BJ)": -27.5, "r²SCAN-D4": -27.8, "ωB97M(2)": -28.4, "CCSD(T)": -28.4}, "spread_across_methods_in_powers_of_ten": 1.9, "in_ωB97M-V": {"set_by": "the products' parting", "ΔH_kJ_per_mol": 505, "log10_of_the_prefactor_of_exp(−ΔH/RT)_per_s": 16.6}}, "400 °C": {"log10_of_the_rate_per_s": {"ωB97M-V": -22.6, "PBE0-D3(BJ)": -21.0, "r²SCAN-D4": -21.3, "ωB97M(2)": -21.7, "CCSD(T)": -21.8}, "spread_across_methods_in_powers_of_ten": 1.6, "in_ωB97M-V": {"set_by": "the products' parting", "ΔH_kJ_per_mol": 505, "log10_of_the_prefactor_of_exp(−ΔH/RT)_per_s": 16.6}}}, "species": [{"species": "AlCl(OH)2", "name": "chlorodihydroxoaluminium", "formula": "H2AlClO2", "spin": "singlet", "starts_relaxed": {"by the learned potential": 32, "by DFT, until clearly higher": 4}, "in_PBE0-D3(BJ)": {"bonds_to_the_centre": [{"ligand": "Cl", "count": 1, "distances_Å": {"Al–Cl": 2.081}, "bond_order": 0.94, "relaxed_force_constant_N_per_m": 270, "ligand's_intrinsic_charge_e": -0.38}, {"ligand": "OH", "count": 2, "distances_Å": {"Al–O": 1.683}, "bond_order": 0.8, "relaxed_force_constant_N_per_m": 421, "ligand's_intrinsic_charge_e": -0.5}], "angles_degrees": {"Cl–Al–O": [118, 121], "O–Al–O": [121]}, "centre's_charge_e": {"intrinsic": 1.38, "Bader": 2.49}, "dipole_moment_D": 1.71, "highest_filled_level_eV": -9.29, "orbital_gap_eV": 8.18, "zero_point_energy_kJ_per_mol": 76.9, "entropy_at_298_K_J_per_mol_K": 319, "strongest_harmonic_infrared_bands_[cm⁻¹,km/mol]": [[334, 235], [648, 243], [833, 158], [952, 134], [3978, 192]], "atoms_Å": "Al 0.000 0.000 0.000; Cl 0.511 1.184 -1.633; O 0.849 0.092 1.451; H 1.591 0.673 1.594; O -1.293 -1.059 -0.167; H -1.591 -1.634 0.534"}}, {"species": "Al(OH)2", "name": "dihydroxoaluminium", "formula": "H2AlO2", "spin": "doublet", "⟨S²⟩_in_ωB97M-V": 0.751, "starts_relaxed": {"by the learned potential": 32, "by DFT, until clearly higher": 4}, "in_PBE0-D3(BJ)": {"bonds_to_the_centre": [{"ligand": "OH", "count": 2, "distances_Å": {"Al–O": 1.698}, "bond_order": 0.86, "relaxed_force_constant_N_per_m": 381, "ligand's_intrinsic_charge_e": -0.5}], "angles_degrees": {"O–Al–O": [116]}, "centre's_charge_e": {"intrinsic": 1.0, "Bader": 1.7}, "centre's_intrinsic_spin_population": 0.83, "dipole_moment_D": 2.29, "highest_filled_level_eV": -5.98, "orbital_gap_eV": 3.4, "zero_point_energy_kJ_per_mol": 69.7, "entropy_at_298_K_J_per_mol_K": 281, "strongest_harmonic_infrared_bands_[cm⁻¹,km/mol]": [[327, 147], [580, 176], [643, 198], [902, 97], [3973, 190]], "atoms_Å": "Al 0.000 0.000 0.000; O 0.151 1.330 -1.045; H 0.980 1.589 -1.441; O -1.558 -0.302 0.604; H -1.755 -1.022 1.197"}}, {"species": "Cl", "name": "chlorine atom", "formula": "Cl", "smiles": "[Cl]", "spin": "doublet", "⟨S²⟩_in_ωB97M-V": 0.752}], "run_times": ["search over shapes, conformers and spins, with the learned potential OrbMol-v2, 2 runs (5 to 6 atoms): 23 to 38 s each on 4 vCPUs (AMD EPYC, Intel Xeon).", "PBE0-D3(BJ) relaxations and vibrations, in the DFT code, 3 runs (1 to 6 atoms): 5 to 97 s each on 4 vCPUs (AMD EPYC, Intel Xeon).", "single points in four functionals, with PBE0's charges and bond orders, in the DFT code, 3 runs (1 to 6 atoms): 7 to 35 s each on 4 vCPUs (AMD EPYC, Intel Xeon).", "CCSD(T) in a triple-zeta basis, and MP2 in a quadruple-zeta one, in the DFT code (6 atoms): 16 s on 8 vCPUs (AMD EPYC).", "CCSD(T) in a triple-zeta basis, and MP2 in a quadruple-zeta one, in the DFT code, 2 runs (1 to 5 atoms): 4 to 14 s each on 4 vCPUs (AMD EPYC).", "PBE0-D3(BJ) single points of the two unrelaxed fragments, in the DFT code (5 atoms): 4 s on 4 vCPUs (AMD EPYC)."]}